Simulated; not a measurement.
{"material": "amorphous Al₅₄Y₃₁Si₁₅ oxide", "family": "amorphous high-κ oxides", "design": {"base": "Al", "second": "Y", "second_percent": 31, "third": "Si", "third_percent": 15, "fourth": null, "fourth_percent": 0, "nitrogen": 0}, "nominal_atomic_percent": {"Al": 20.97, "O": 61.17, "Si": 5.83, "Y": 12.04}, "method": "One cell of this glass, which learned potentials quenched from the melt and DFT then relaxed. One cell's values scatter about the glass's. Springs kept the hot anions from pairing. So fast a quench leaves more disorder than a real glass has, and the composition may really crystallise or unmix. VASP then calculated the cells in r²SCAN+rVV10 at one k-point, without spin. A cell counts as relaxed if no force is over 0.15 eV/Å. A learned potential proposes how the ions follow a strain or a field, and directions in which it slides are pinned. That can leave one cell's modulus a fifth too high. The moduli are Voigt's averages, an upper bound. Neighbours are counted within 1.32 times the cation's usual distance to its three nearest anions, and their means are over the cations. The mean bond length averages each kind of bond's median. The formation energy is from the elements' crystals and molecules, whose runs had their own cutoff and k-meshes, with no correction. The electrons' responses are plain r²SCAN's. The spectrum is of independent electrons on a finer mesh, with the empty bands raised by HSE06's shift. Tauc's line is fitted where α is 30,000 to 200,000 per cm, and no gap is given where it ends well below the cells' lowest transitions. The index is at 633 nm, from ε∞ in a finite field, with that spectrum's dispersion.", "check_against_measurements": {"summary": "Against measurements on dense films and bulk glasses of oxides and oxynitrides, this method's mean error, and its root-mean-square error in a change, were: density 1% low and 5% (45 cases); Young's modulus 18% low and 21% (29 cases); index 1% high and 3% (34 cases); dielectric constant κ 3% low and 37% (76 cases); Tauc gap 13% low and 23% (31 cases, and 1 with no value). Over amorphous materials of all sorts, they were 1% high and 2% for 50 bond lengths, and 1% high and 13% for 53 coordination numbers. No formation energy or thermal conductivity was compared.", "properties": {"density": {"bar": "met", "least_change_taken_as_resolved": "12%"}, "Young's modulus": {"bar": "missed, with an error in a change of 21% (23% among films), against a bar of 11% and 64% for predicting no change", "least_change_taken_as_resolved": "26%"}, "refractive index": {"bar": "missed, with an error in a change of 4.1% among films, against a bar of 3.5% and 19% for predicting no change", "least_change_taken_as_resolved": "7%"}, "dielectric constant κ": {"bar": "missed, with an error in a change of 37% (45% among films), against a bar of 15% and 90% for predicting no change", "least_change_taken_as_resolved": "57%"}, "Tauc gap": {"bar": "missed, with an error in a change of 23%, against a bar of 9% and 39% for predicting no change", "least_change_taken_as_resolved": "26%"}, "mean bond length": {"bar": "missed, with an error in a change of 2.7% among films, against a bar of 2% and 22% for predicting no change", "least_change_taken_as_resolved": "4%"}, "mean coordination number": {"bar": "missed, with an error in a change of 13% (15% among films), against a bar of 10% and 69% for predicting no change", "least_change_taken_as_resolved": "17%"}}}, "atoms_in_the_cell": {"Al": 22, "O": 63, "Si": 6, "Y": 12}, "density_g_per_cm3": 3.726, "youngs_modulus_gpa": 116.501, "mean_coordination": 5.025, "mean_bond_length_angstrom": 1.984, "formation_energy_ev_per_atom": -3.384, "static_dielectric_constant": 10.589, "refractive_index": 1.744, "tauc_gap_ev": 5.845, "bulk_modulus_gpa": 85.409, "shear_modulus_gpa": 45.771, "electronic_dielectric_constant": 2.987, "hse06_gap_between_levels_at_gamma_ev": 5.357, "failures": [], "structure_from_the_learned_potential": {"cubic_cell_side_angstrom": 10.817, "positions_angstrom": {"Al": [[0.97, 0.646, 4.548], [0.743, 9.074, 0.37], [7.761, 7.246, 9.098], [7.964, 5.669, 4.593], [3.752, 2.813, 6.915], [10.254, 1.739, 8.901], [4.982, 2.3, 3.925], [6.754, 9.106, 0.59], [10.713, 7.415, 8.948], [6.784, 0.342, 5.792], [6.468, 7.638, 3.165], [4.49, 1.312, 9.691], [3.769, 9.097, 10.609], [2.289, 3.641, 4.252], [8.881, 9.78, 9.541], [4.868, 5.158, 5.432], [5.308, 5.116, 2.702], [0.975, 2.185, 6.708], [3.573, 7.503, 4.728], [6.027, 4.81, 8.181], [0.901, 8.821, 3.345], [3.791, 2.485, 1.643]], "O": [[5.574, 10.099, 6.581], [2.895, 5.449, 9.918], [7.46, 7.367, 4.602], [2.647, 3.679, 2.522], [0.135, 5.244, 1.583], [4.302, 7.531, 9.864], [3.932, 1.243, 2.953], [4.852, 6.916, 6.004], [9.227, 6.303, 9.422], [2.347, 6.87, 5.953], [5.091, 9.514, 0.867], [3.576, 10.598, 9.677], [5.0, 1.899, 0.449], [3.828, 2.602, 8.71], [6.14, 1.345, 9.014], [7.853, 1.033, 7.0], [9.149, 5.554, 5.919], [3.568, 9.446, 5.012], [8.533, 1.085, 2.144], [6.692, 6.123, 2.329], [10.041, 0.744, 4.12], [3.933, 3.287, 5.047], [2.476, 8.892, 1.019], [3.221, 9.19, 7.479], [1.315, 2.319, 4.868], [7.301, 8.842, 2.237], [10.475, 8.723, 4.624], [7.844, 9.873, 5.224], [1.248, 1.587, 8.432], [2.121, 7.6, 3.477], [10.02, 8.611, 10.218], [9.198, 5.752, 3.294], [0.072, 2.551, 10.389], [10.245, 2.818, 7.418], [9.969, 10.808, 8.597], [3.566, 0.959, 6.56], [1.669, 10.375, 3.439], [7.172, 7.552, 10.68], [7.224, 3.553, 7.852], [10.677, 8.858, 1.941], [0.926, 4.955, 4.076], [6.985, 6.285, 7.835], [7.931, 3.954, 0.637], [5.541, 5.128, 9.8], [4.31, 5.775, 1.246], [7.728, 10.376, 10.694], [0.596, 5.923, 8.068], [8.549, 2.039, 9.379], [9.75, 3.301, 3.266], [0.851, 0.009, 10.758], [4.847, 8.064, 3.467], [5.268, 3.378, 2.531], [10.679, 8.323, 7.377], [0.746, 0.324, 6.282], [8.022, 8.793, 8.241], [6.207, 1.456, 4.694], [2.453, 2.161, 0.392], [2.119, 3.541, 6.973], [3.952, 5.639, 3.907], [0.378, 1.596, 2.007], [6.41, 4.824, 4.635], [1.485, 8.204, 9.549], [4.74, 4.442, 7.066]], "Si": [[4.356, 5.975, 10.448], [10.452, 4.745, 3.042], [7.391, 1.958, 8.242], [0.959, 1.535, 0.504], [3.934, 10.192, 6.398], [9.81, 1.759, 2.838]], "Y": [[3.752, 9.873, 2.743], [8.927, 9.745, 3.208], [9.65, 10.036, 6.507], [8.478, 5.852, 0.975], [2.268, 5.846, 2.131], [9.268, 4.701, 7.827], [1.609, 10.309, 8.467], [6.605, 8.112, 6.43], [0.257, 6.792, 5.736], [1.959, 3.563, 9.257], [7.239, 1.975, 0.48], [2.779, 7.007, 8.038]]}}, "structure_relaxed_by_dft": {"cubic_cell_side_angstrom": 10.813, "positions_angstrom": {"Al": [[0.985, 0.635, 4.541], [0.744, 9.066, 0.365], [7.748, 7.238, 9.095], [7.961, 5.654, 4.599], [3.746, 2.813, 6.915], [10.247, 1.735, 8.887], [4.982, 2.307, 3.92], [6.758, 9.106, 0.595], [10.712, 7.395, 8.949], [6.793, 0.335, 5.77], [6.482, 7.64, 3.172], [4.475, 1.317, 9.687], [3.776, 9.097, 10.605], [2.287, 3.639, 4.24], [8.879, 9.771, 9.534], [4.855, 5.158, 5.436], [5.317, 5.119, 2.717], [0.976, 2.177, 6.697], [3.571, 7.509, 4.734], [6.018, 4.795, 8.183], [0.908, 8.807, 3.334], [3.787, 2.487, 1.636]], "O": [[5.574, 10.089, 6.54], [2.888, 5.453, 9.945], [7.46, 7.351, 4.614], [2.655, 3.686, 2.513], [0.142, 5.237, 1.584], [4.306, 7.534, 9.858], [3.929, 1.247, 2.954], [4.832, 6.911, 6.033], [9.22, 6.3, 9.419], [2.332, 6.876, 5.947], [5.094, 9.51, 0.873], [3.568, 10.598, 9.68], [4.999, 1.9, 0.446], [3.813, 2.612, 8.709], [6.118, 1.327, 8.994], [7.847, 1.018, 6.994], [9.14, 5.534, 5.929], [3.527, 9.451, 5.012], [8.523, 1.096, 2.155], [6.702, 6.122, 2.341], [10.047, 0.75, 4.128], [3.929, 3.295, 5.04], [2.476, 8.879, 1.007], [3.224, 9.194, 7.481], [1.328, 2.309, 4.858], [7.315, 8.84, 2.239], [10.485, 8.719, 4.619], [7.853, 9.867, 5.199], [1.246, 1.585, 8.422], [2.143, 7.605, 3.466], [10.021, 8.604, 10.205], [9.205, 5.763, 3.308], [0.073, 2.561, 10.366], [10.235, 2.807, 7.401], [9.965, 10.798, 8.587], [3.576, 0.97, 6.552], [1.658, 10.371, 3.406], [7.162, 7.551, 10.677], [7.212, 3.539, 7.851], [10.675, 8.831, 1.932], [0.934, 4.951, 4.079], [6.978, 6.269, 7.839], [7.951, 3.954, 0.617], [5.531, 5.118, 9.801], [4.326, 5.8, 1.262], [7.736, 10.373, 10.696], [0.606, 5.895, 8.093], [8.542, 2.026, 9.372], [9.736, 3.311, 3.298], [0.837, 0.015, 10.762], [4.871, 8.088, 3.504], [5.267, 3.382, 2.528], [10.653, 8.294, 7.373], [0.76, 0.312, 6.275], [8.01, 8.785, 8.239], [6.212, 1.464, 4.685], [2.45, 2.167, 0.394], [2.112, 3.538, 6.96], [3.955, 5.652, 3.912], [0.364, 1.626, 2.003], [6.398, 4.822, 4.633], [1.488, 8.202, 9.535], [4.73, 4.437, 7.066]], "Si": [[4.358, 5.981, 10.458], [10.451, 4.748, 3.049], [7.38, 1.94, 8.237], [0.952, 1.547, 0.502], [3.93, 10.193, 6.391], [9.802, 1.771, 2.854]], "Y": [[3.75, 9.867, 2.744], [8.944, 9.75, 3.192], [9.651, 10.024, 6.495], [8.483, 5.855, 0.971], [2.276, 5.854, 2.123], [9.259, 4.686, 7.837], [1.603, 10.301, 8.466], [6.601, 8.102, 6.43], [0.241, 6.787, 5.739], [1.933, 3.594, 9.237], [7.235, 1.979, 0.493], [2.786, 7.009, 8.025]]}}, "run_times": ["melt and quench on the learned potential PET-MAD-S 1.6 (with VASP's single points, to correct its pressure), 6 runs (98 to 103 atoms): 5,229 to 5,602 s each on 4 vCPUs (AMD EPYC).", "r²SCAN+rVV10 relaxation in VASP, 6 runs (98 to 103 atoms): 229 to 615 s each on 16 vCPUs (AMD EPYC, Intel Xeon).", "r²SCAN response to a field in VASP, 4 runs (98 to 103 atoms): 617 to 1,925 s each on 16 vCPUs (AMD EPYC, Intel Xeon).", "r²SCAN+rVV10 force constants in VASP, 4 runs (98 to 103 atoms): 399 to 804 s each on 16 vCPUs (AMD EPYC).", "r²SCAN+rVV10 elastic constants in VASP, 6 runs (98 to 103 atoms): 697 to 1,077 s each on 16 vCPUs (AMD EPYC, Intel Xeon).", "HSE06 levels in VASP, 4 runs (98 to 103 atoms): 125 to 216 s each on 16 vCPUs (AMD EPYC, Intel Xeon).", "r²SCAN optical spectrum in VASP, 4 runs (98 to 103 atoms): 670 to 828 s each on 16 vCPUs (AMD EPYC)."]}